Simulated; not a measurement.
{"step": "Al(CH3)Cl* → Al(CH3)* + Cl*", "face": "D0₂₃-ZrAl₃(110)", "about": "Part of a network of reactions for the thermal atomic layer deposition of ZrAl3 on itself. The slab was cut from the crystal at rev-vdW-DF2's lattice (a = 4.007, c = 17.296 Å), and is 8.6 Å thick, with its lowest 57% of atoms held and Al outermost. In rev-vdW-DF2 it had the lowest surface energy of 26 endings of 5 low-index faces that aren't polar, each in its smallest cell, at chemical potentials midway between those of the film's equilibria with its two neighbouring solids. In rev-vdW-DF2's tests of this slab with Cl, CO and an adatom, a finer k-mesh than the energies' moved an energy of adsorption by up to 0.03 eV (1.9%), a wider cell (where the site was the same) by 0.01 eV (0.7%), and more held layers by 0.05 eV (3.6%), where the percentages are of those energies' mean size. The film is taken to be this form of the crystal, though it may grow in another, or be amorphous.", "method": "Plane-wave PAW DFT in our DFT code. rev-vdW-DF2 made the structures and vibrations, from starts that learned potentials proposed, and r²SCAN+rVV10, optB88-vdW and RPBE are single points on those structures. optB88-vdW is close kin to rev-vdW-DF2, so their agreement shows little, and RPBE has no dispersion, so it binds large fragments too weakly. A star marks what is adsorbed. Each fragment is alone in its cell on a clean face, where a film that grows is crowded and rough. Energies are electronic, with no zero-point energy unless they say so. The slab is Al66Zr18, with its lowest 48 atoms held, in a cell of 1.47 nm² by 25 Å, with a dipole correction. Its k-mesh is 2×2 shifted for structures and 3×3 shifted for energies, which are extrapolated from a Gaussian smearing of 0.2 eV. Each energy had a search for lower electronic states. rev-vdW-DF2's also tested for a magnet, and the other methods have spin only where it found one. Wavenumbers are with the slab held still, so by the reduced mass the stretch of a bond to one of its atoms is too low, by up to about half where that atom is much the lighter. Reactants and products are each at their lowest found, and apart, from runs that aren't among those timed here. Atoms count as bonded within 1.22 times the sum of their covalent radii plus 0.1 Å, and hollows of different stacking aren't told apart.", "search": "The learned potential PET-MAD began 18 scans and 40 guesses with the bonds half made, and refined the lowest, which it also tried at 24 other places. Another learned potential climbed from 32 copies of the lowest tops. DFT tried 3 of the lowest paths, and a lower one may exist. Moves between sites and conformers are taken to be faster than the step. One calculator jumped between all these structures, which is the likely cause of any warning on its trajectory's energy.", "known_errors": ["Against 15 barriers of small molecules on Ru, Rh, Ir and NiAl, derived from measurements (three are those of functionals that match molecular beams, one of them RPBE), the mean absolute error was 0.41 eV (46% of the mean size) in rev-vdW-DF2, 0.50 (55%) in r²SCAN+rVV10, 0.35 (39%) in optB88-vdW and 0.16 (18%) in RPBE. On average rev-vdW-DF2 put the 7 from the gas 0.56 eV (77%) too low, the 5 splittings on the surface 0.29 eV (31%) too low and the 3 recombinations 0.28 eV (22%) too high. In rev-vdW-DF2, 29 differences between them of over 0.2 eV (0.87 on average) were 58% off, and 86% had the right sign. So rev-vdW-DF2 missed our pass mark (0.2 eV and 25%, with differences under 50% off and 85% right in sign). RPBE met it. Trends between faces are barely tested. No measured case had a halogen, a precursor or a large ligand, or was on Mo or a silicide.", "In all 26 whole reactions that were checked against tabulated enthalpies (of metal halides, carbonyls and RuO₄), all four methods put the way from the gaseous precursor to the film too far uphill, by a mean 1.6 to 1.9 eV a molecule (47% to 57% of the mean size). Their spread doesn't show this error, and how it's shared among the steps is unknown.", "A random 162 steps were searched again on PET-MAD alone, about three times as hard and from another seed. In rev-vdW-DF2 its top was over 0.1 eV lower (about 14% of a typical barrier) in 24, and that much higher in 11. Only 10 of the lower ones were converged saddles that lead to the products, and those were at most 0.5 eV lower.", "As a test of the program alone, VASP made r²SCAN+rVV10 single points on the same structures for 1099 steps of smaller fragments without spin. Its barriers differed from our DFT code's by a mean 0.004 eV (0.6% of their mean size), and by at most 0.03."], "outcome": "The top is a saddle that was converged on DFT's forces, with a negative curvature along its mode. DFT relaxations from its two sides gave the structures before and after it. Those could stop at 0.05 eV/Å, so either may be a shelf and no true minimum.", "top_above_the_reactants_eV": {"rev-vdW-DF2": 0.12, "r²SCAN+rVV10": 0.16, "optB88-vdW": 0.13, "RPBE": 0.11, "range": "0.05 eV, 38% of their mean size (0.04 eV without RPBE)"}, "reaction_energy_eV": {"rev-vdW-DF2": -0.05, "r²SCAN+rVV10": -0.11, "optB88-vdW": -0.01, "RPBE": -0.1, "range": "0.10 eV, of values near zero (0.10 eV without RPBE)", "signs": "too near zero to tell"}, "rates": {"about": "By transition-state theory, at kT/h over the highest in free energy of the top and the two sides, with no tunnelling, diffusion or count of equivalent paths. Where two fragments meet, a constant is per site, and is to be multiplied by both coverages. The adsorbate's atoms vibrate harmonically on a rigid slab, with imaginary modes and those under 50 cm⁻¹ raised to that, which understates the entropy of what is loosely bound.", "°C": [200, 300, 400], "forward": {"rev-vdW-DF2_zero_point_change_to_the_top_eV": -0.01, "rev-vdW-DF2_prefactor_over_the_top_at_300_°C_per_s": "5.4e+12", "log10_rate_constant_per_s": {"rev-vdW-DF2": [11.5, 11.7, 11.9], "r²SCAN+rVV10": [11.1, 11.4, 11.6], "optB88-vdW": [11.5, 11.7, 11.9], "RPBE": [11.7, 11.9, 12.0], "range": [0.6, 0.5, 0.4], "range_without_RPBE": [0.4, 0.3, 0.3]}}, "backward": {"rev-vdW-DF2_zero_point_change_to_the_top_eV": -0.01, "rev-vdW-DF2_prefactor_over_the_top_at_300_°C_per_s": "4.0e+12", "log10_rate_constant_per_s": {"rev-vdW-DF2": [10.9, 11.2, 11.4], "r²SCAN+rVV10": [9.8, 10.3, 10.7], "optB88-vdW": [11.1, 11.4, 11.6], "RPBE": [10.5, 10.8, 11.1], "range": [1.3, 1.1, 0.9], "range_without_RPBE": [1.3, 1.1, 0.9]}}}, "in_rev-vdW-DF2": {"apart": {"Al(CH3)Cl*": "Al to 4 Al and 1 Zr; Cl to 1 Al", "Al(CH3)*": "Al to 5 Al", "Cl*": "Cl to 2 Al"}, "along_the_path": {"before": {"eV_against_the_top_on_the_structures_mesh": -0.12, "parting_Al1–Cl6_Å": 2.41, "bonded": "Al to 4 Al and 1 Zr; Cl to 1 Al"}, "top": {"eV_against_the_top_on_the_structures_mesh": 0.0, "parting_Al1–Cl6_Å": 3.12, "bonded": "Al to 4 Al and 1 Zr; Cl to 1 Al"}, "after": {"eV_against_the_top_on_the_structures_mesh": -0.13, "parting_Al1–Cl6_Å": 4.0, "bonded": "Al to 3 Al and 1 Zr; Cl to 2 Al"}}, "at_the_top": {"bonds_to_the_slab_Å": {"Al1–Zr(s)": [2.71], "Al1–Al(s)": [2.93, 2.95, 2.96, 3.03], "Cl6–Al(s)": [2.25]}, "own_bonds_Å": {"Al1–C2": 1.96, "C2–H3": 1.1, "C2–H4": 1.1, "C2–H5": 1.1}, "bader_charge_e": -0.8, "bader_charges_e": {"Al1": 0.73, "C2": -0.73, "H3": 0.01, "H4": 0.02, "H5": 0.01, "Cl6": -0.83}, "work_function_eV": {"clean": 4.21, "with_it": 4.35}, "d_band_centre_of_the_bonded_atoms_when_clean_eV": 1.24, "largest_move_of_a_slab_atom_Å": 0.14, "wavenumbers_cm-1": "61i 35 59 69 90 125 153 206 259 622 629 646 1168 1389 1393 2933 3008 3023", "structure_Å": "Al1 0.00 0.00 1.22; C2 -0.01 0.51 3.12; H3 0.36 1.54 3.24; H4 0.62 -0.17 3.71; H5 -1.03 0.46 3.53; Cl6 -0.11 -2.96 2.19; Zr(s) 0.04 -0.19 -1.48; Al(s) 2.60 -0.67 0.03; Al(s) 0.62 -2.65 0.09; Al(s) -2.60 0.35 -0.30; Al(s) -0.57 2.45 -0.33"}}, "run_times": ["a search for a fragment's poses with the learned potential PET-MAD (90 atoms): 779 s on 16 vCPUs (Intel Xeon).", "a search for a step's saddles with the learned potential PET-MAD (90 atoms): 700 s on 16 vCPUs (Intel Xeon).", "rev-vdW-DF2 search for a saddle and its ends in our DFT code, with the learned potential PET-MAD choosing the steps, 2 runs (90 atoms): 631 to 667 s each on 16 vCPUs (Intel Xeon).", "rev-vdW-DF2 relaxation of a slab in our DFT code (84 atoms): 34 s on 16 vCPUs (Intel Xeon).", "rev-vdW-DF2 single point on a slab in our DFT code, with a search for lower electronic states, 3 runs (84 to 90 atoms): 63 to 300 s each on 16 vCPUs (AMD EPYC, Intel Xeon).", "r²SCAN+rVV10 single point on a slab in our DFT code, with a search for lower electronic states, 2 runs (84 to 90 atoms): 99 to 176 s each on 16 vCPUs (AMD EPYC, Intel Xeon).", "optB88-vdW single point on a slab in our DFT code, with a search for lower electronic states, 2 runs (84 to 90 atoms): 48 to 56 s each on 16 vCPUs (AMD EPYC).", "RPBE single point on a slab in our DFT code, with a search for lower electronic states, 2 runs (84 to 90 atoms): 31 to 33 s each on 16 vCPUs (AMD EPYC).", "searches for saddles and their ends with a learned potential, and not DFT (90 atoms): 30 s on one shared H100.", "rev-vdW-DF2 force constants of an adsorbate by finite differences in our DFT code (90 atoms): 734 s on 16 vCPUs (AMD EPYC)."]}